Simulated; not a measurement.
{"formula": "BaCaF4", "space_group": "P4/mmm", "property": "refractive index and optical absorption", "method": {"name": "r²SCAN by independent particles, moved to HSE06's gap, without excitons, local fields, phonons or spin–orbit coupling", "program": "dft", "known_error": "In our tests on 54 crystals with direct gaps over 1.2 eV, it missed the refractive index measured below the gap by 3% on average, while Abbe numbers were about a quarter too high, and absorption near the edge was often only half the measured."}, "notes": ["The onsets rest on HSE06's gap, which is too narrow in such halides, and leave out excitons, which lower a real edge and so take back part of that error. In our tests on five, that gap lay from 1.5 eV under the measured edge of absorption to 0.3 above it.", "The remaining notes are on the crystal's structure and ground state.", "The gap of a halide in r²SCAN is typically 25 to 35% too narrow, by our tests."], "structure": {"cell": {"a": 4.072, "c": 5.965}, "sites": [["Ba", "1a", 0, 0, 0], ["Ca", "1d", 0.5, 0.5, 0.5], ["F", "4i", 0, 0.5, 0.2772]], "relaxed_in": "r²SCAN", "starting_structure": "a calculated one from the Alexandria database"}, "values": {"refractive_index_at_long_wavelengths": 1.49, "electronic_permittivity": 2.23, "refractive_index_at_589_nm": 1.5, "refractive_index_at_589_nm_by_polarisation": {"across c": 1.5, "along c": 1.51}, "birefringence_at_long_wavelengths": 0.006, "birefringence_at_589_nm": 0.006, "abbe_number": 95, "onset_of_direct_absorption_at_1_per_μm_eV": 8.52, "onset_above_band_gap_eV": 0.31, "onset_of_direct_absorption_at_10_per_μm_eV": 10.24, "direct_absorption_at_589_nm_per_μm": 0, "efficiency_of_an_ideal_solar_cell_0.5_μm_thick_by_direct_absorption_percent": 0.0}, "ground_state": {"method": "r²SCAN", "program": "dft", "energy_above_hull_meV_per_atom": 63, "magnetic_order": "none"}, "notes_on_the_results": {"notes": ["Every transition is moved up by 1.43 eV, which makes the least direct gap 8.49 eV, as in HSE06. The band gap in HSE06 is 8.20 eV, and without phonons nothing is absorbed between the two.", "The transition across r²SCAN's least direct gap, at Γ, is allowed: its Kane energy 2|p|²/m is 1.52 eV, as a mean over polarisations (0.00 across c and 4.6 along c). Another strong transition lies only 0.05 eV higher, and isn't counted.", "The polarisations' onsets lie close together: their spread, from where one reaches 1 per μm to where all do, is 0.07 eV.", "Up to 15 eV, the mean ε₂, smoothed by 0.1 eV, has a peak of 3.8 at 12.0 eV."]}, "run_times": {"this_property": ["HSE06 single point with band energies (6 atoms, 64 k-points, bands at 1 k-point): 9 s on 16 vCPUs (AMD EPYC).", "r²SCAN single point with independent-particle optics, 2 runs (6 atoms, 150 k-points): 6 s (1 k-point for the optics, 26 empty bands) and 1.7 min (34 empty bands, k·p interpolation between the k-points) on 4 vCPUs (AMD EPYC).", "Together these used 9.7 vCPU-minutes."]}}